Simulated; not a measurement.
{"formula": "Cs2CrH4F10", "space_group": "P2_1/c", "property": "dielectric response", "method": {"name": "r²SCAN+U (U = 1 eV on Cr) finite displacements for the vibrations and the Born charges, by forces and Berry phases, and HSE06 perturbation theory for the electronic permittivity, at 0 K, in its magnetic order", "program": "dft", "known_error": "In our tests of this method on magnetic insulators in which HSE06 gave a value, most of them with a U, the electronic permittivity was typically 5% from the measured one (12 crystals, whose mean errors reached 10%), and the static one typically 7% (15, many measured at room temperature, whose mean errors reached 21%), but no tested crystal was molecular or hydrogen-bonded."}, "notes": ["Perturbation theory here doesn't take r²SCAN with spin, so the electronic permittivity is HSE06's, on the same structure.", "Any group that turns in the real crystal, and would add to the static permittivity, is held here in one orientation.", "The indices and the reflectance, at normal incidence, hold well below the gap and above the vibrations, and the polarisability is by Clausius and Mossotti's relation. A single permittivity is a mean over directions, and the single index and the reflectance follow from the mean electronic permittivity. The principal indices are listed lowest first, and the birefringence is their spread.", "Tensors have x along a and y in the plane of a and b, and a Born tensor is that of the atom at its site's listed position, with a row for each direction of the field. An element's sites are numbered in the structure's order.", "The listed frequencies are harmonic, at Γ and transverse, with each degenerate set given once. Stability away from Γ wasn't calculated.", "The remaining notes are on the crystal's structure and ground state.", "In our tests on five chlorides and bromides, the gap in r²SCAN with a U was up to 1.5 eV too narrow. We have tested no fluoride, whose gap may be several eV too narrow.", "r²SCAN+U can choose the wrong magnetic order, or give one to a crystal that really has none."], "caution": "Some of these results are doubtful; see the notes after them.", "values": {"static_permittivity": 5.27, "electronic_permittivity": 2.07, "ionic_permittivity": 3.2, "refractive_index": 1.44, "principal_refractive_indices": [1.412, 1.441, 1.462], "birefringence": 0.05, "reflectance_below_the_gap": 0.032, "electronic_polarisability_Å3_per_formula_unit": 15.6, "static_permittivity_tensor": [[5.03, 0, 0.1], [0, 5.8, 0], [0.1, 0, 4.98]], "electronic_permittivity_tensor": [[2.09, 0, 0.07], [0, 2.08, 0], [0.07, 0, 2.04]], "born_charges_e": [{"site": "Cs", "mean": 1.34, "tensor": [[1.39, 0, 0.01], [-0.02, 1.26, -0.05], [0.02, -0.05, 1.36]]}, {"site": "Cr", "mean": 3.78, "tensor": [[3.84, -0.18, 0.25], [0.07, 3.97, 0.18], [0.15, 0.24, 3.52]]}, {"site": "H1", "mean": 0.8, "tensor": [[0.8, -0.47, 0.21], [-0.6, 1.13, -0.34], [0.12, -0.15, 0.48]]}, {"site": "H2", "mean": 0.8, "tensor": [[0.8, 0.33, 0.34], [0.42, 0.74, 0.4], [0.56, 0.47, 0.87]]}, {"site": "F1", "mean": -1.11, "tensor": [[-0.79, -0.51, -0.08], [-0.51, -1.88, 0.21], [-0.04, 0.28, -0.66]]}, {"site": "F2", "mean": -1.06, "tensor": [[-0.8, -0.04, -0.01], [-0.03, -0.8, -0.52], [-0.03, -0.51, -1.59]]}, {"site": "F3", "mean": -1.04, "tensor": [[-1.73, -0.09, -0.35], [-0.14, -0.66, -0.08], [-0.35, -0.07, -0.74]]}, {"site": "F4", "mean": -0.79, "tensor": [[-0.77, 0.18, -0.1], [0.27, -0.96, 0.14], [-0.06, 0.04, -0.64]]}, {"site": "F5", "mean": -0.83, "tensor": [[-0.83, 0.18, -0.16], [0.22, -0.81, 0.22], [-0.29, 0.27, -0.85]]}], "infrared_active_frequencies_cm-1": [44, 44, 48, 56, 66, 74, 79, 80, 85, 87, 88, 91, 91, 102, 118, 122, 126, 154, 155, 171, 172, 199, 199, 242, 244, 260, 264, 308, 310, 346, 349, 373, 380, 545, 552, 575, 575, 643, 644, 722, 732, 786, 818, 897, 900, 933, 945, 3079, 3081, 3338, 3338], "permittivity_that_each_adds": [0.0, 0.03, 0.1, 0.14, 0.39, 0.01, 0.66, 0.01, 0.02, 0.53, 0.11, 0.03, 0.1, 0.0, 0.05, 0.03, 0.03, 0.0, 0.03, 0.06, 0.01, 0.02, 0.0, 0.05, 0.0, 0.03, 0.03, 0.0, 0.01, 0.02, 0.03, 0.01, 0.03, 0.12, 0.13, 0.01, 0.07, 0.09, 0.0, 0.07, 0.01, 0.03, 0.01, 0.02, 0.01, 0.0, 0.01, 0.01, 0.03, 0.01, 0.02], "other_optical_frequencies_cm-1": [32, 45, 47, 49, 55, 57, 63, 72, 74, 74, 78, 88, 89, 96, 102, 103, 106, 117, 123, 125, 202, 204, 231, 233, 260, 262, 330, 335, 353, 358, 466, 479, 499, 500, 611, 612, 732, 774, 817, 822, 895, 903, 939, 940, 3096, 3115, 3349, 3351], "highest_polar_longitudinal_frequency_cm-1": 3388}, "structure": {"cell": {"a": 7.648, "b": 6.957, "c": 10.368, "beta": 115.69}, "sites": [["Cs", "4e", 0.3632, 0.2193, 0.8347], ["Cr", "2a", 0, 0, 0], ["H", "4e", 0.1755, 0.6, 1.0022], ["H", "4e", 0.2221, 0.6996, 0.7661], ["F", "4e", 0.02, 0.7446, 0.4454], ["F", "4e", 0.047, 0.5876, 0.6834], ["F", "4e", 0.2564, 0.0314, 0.0605], ["F", "4e", 0.2779, 0.5072, 0.0378], ["F", "4e", 0.3436, 0.7335, 0.3195]], "relaxed_in": "r²SCAN+U (U = 1 eV on Cr)", "starting_structure": "a calculated one from the Materials Project"}, "ground_state": {"method": "r²SCAN+U", "program": "dft", "energy_above_hull_meV_per_atom": 0, "magnetic_order": "ferromagnetic", "kind_of_order_is_decided_in_this_method": false}, "notes_on_the_results": {"notes": ["Those differ slightly, which adds to the error of any difference between the runs, and can by itself fail a check.", "Of the 3.20 that the ions add to the mean permittivity, 0.66 comes from the vibration at 79 cm⁻¹ (kinetic energy 47% Cs and 45% F), 0.53 from that at 87 cm⁻¹ (43% Cs, 42% F and 14% Cr) and 0.39 from that at 66 cm⁻¹ (50% F, 34% Cs and 15% Cr). The lowest vibration that adds 0.1 or more is at 48 cm⁻¹ (69% Cs and 22% F), and adds 0.10. The polar vibrations' mean frequency, weighted by what each adds and taken over inverse squares, is 88 cm⁻¹.", "The lowest optical vibration's kinetic energy is 57% F and 43% Cs, and the highest one's 95% H.", "A proton lies in a short hydrogen bond, which harmonic vibrations describe poorly.", "Where the gap without exact exchange is narrow or closed, as it is here, HSE06's electronic permittivity can be far off.", "The structure's symmetry forbids piezoelectricity.", "For comparison, the crystal was relaxed again and calculated wholly in PBEsol, with a U of 2.8 eV on Cr. Its volume there is 1.0% larger. Its gap on the k-mesh is then 1.16 eV. That gives a mean electronic permittivity of 2.20 and a static one of 6.41, with the lowest vibration at 29 cm⁻¹. That relaxation, and any run in PBEsol with phonons or Berry phases, count in this record's times, but not in its values.", "The remaining notes are on the crystal's structure and ground state.", "The magnetic order is undecided, since the lowest states are too close to rank with confidence."]}, "run_times": {"this_property": ["r²SCAN+U finite-difference Γ-point phonons with their ground state (34 atoms, 48 k-points, spin-polarised): 52 min on 16 vCPUs (AMD EPYC).", "r²SCAN+U single point with Berry-phase polarisation, 52 runs (34 atoms, 120 k-points, spin-polarised): 41 s to 5.6 min each on 16 vCPUs, summing to 1.7 h.", "HSE06 single point (34 atoms, 24 k-points, spin-polarised): 35 min on 16 vCPUs (AMD EPYC).", "HSE06 DFPT permittivity and Born charges with their ground state (34 atoms, 24 k-points, further k-points of its own for the field's response, spin-polarised): 28 min on 32 vCPUs (Intel Xeon).", "r²SCAN+U finite-difference Γ-point phonons with their ground state (34 atoms, 180 k-points, spin-polarised): 78 min on 16 vCPUs (AMD EPYC).", "PBEsol+U single point, 2 runs (34 atoms, 24 k-points, spin-polarised): 28 to 29 s each on 4 vCPUs (AMD EPYC).", "PBEsol+U single point (34 atoms, 80 k-points, spin-polarised): 27 s on 16 vCPUs (AMD EPYC).", "PBEsol+U search for the lowest filling of the orbitals (34 atoms, 9 k-points, spin-polarised, light settings): 3.9 min on 4 vCPUs (AMD EPYC).", "PBEsol+U relaxation (34 atoms, 24 k-points, spin-polarised, 7 steps): 27 s on 16 vCPUs (AMD EPYC).", "PBEsol+U single point with band energies, 2 runs (34 atoms, 80 k-points, spin-polarised): 26 s (bands at 29 k-points) and 28 s (bands at 56 k-points) on 16 vCPUs (AMD EPYC).", "PBEsol+U DFPT Γ-point phonons, permittivity and Born charges with their ground state (34 atoms, 48 k-points, 64-point k-mesh for the field's response in a reduced basis, spin-polarised): 77 min on 16 vCPUs (AMD EPYC).", "Together these used 107 vCPU-hours."]}}